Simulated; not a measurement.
{"material": "amorphous SiO₂/largely crystalline HfO₂ with an oxide layer of 75% Ac and 25% Y", "family": "dipole layers between amorphous silica and largely crystalline hafnia", "design": {"dopant": "Y", "codopant": "Ac", "share": 75}, "added_cations_1e14_per_cm2": {"Ac": 5.44, "Y": 1.81}, "method": "Learned potentials made this structure. NEP89 quenched the two films, and PET-MAD relaxed them, and then, with every mass set to 25 u, melted the middle of the stack at 5000 K, held it at 3200 K for 4.5 ps, cooled it to 1400 K in 9 ps and then to 100 K, and relaxed it. r²SCAN at 500 eV (PAW, Γ point, dipole correction) then relaxed it for up to 12 steps, towards 0.12 eV/Å. Atoms tagged 0 stayed where the potentials put them, and those tagged 2 moved as one body. The undoped stacks' and crystalline oxides' values were calculated beforehand in the DFT code, with the same PAW files. A threshold shift is the vacuum step of a blank, which is the same stack with a layer of HfO₂, less this stack's.", "check_against_measurements": "This method missed its check: for six elements, differences between mean shifts were 0.32 V off, where 0.25 was allowed and predicting no change gives 0.44. That supports a large change's direction, and not its size. The other quantities are unchecked. No measured shift was compared for Ac. Measured with Y alone, in other stacks: −0.14 V for 0.1 nm of its oxide, and −0.22 V for 0.7 nm (Zheng et al., IEEE Transactions on Electron Devices, 2022).", "limits": "There is no silicon channel, gate metal or fixed charge, and the layer was put at the interface by hand. The potentials have no explicit long-range electrostatics. PET-MAD's energies favour large dipoles more than r²SCAN's do, so it probably exaggerates differences between layers. The slab's free faces can set its gap. The melt's height is fixed by an assumed volume for each oxide, which the added thickness mostly repeats.", "note": "This is one small glass. Its step scatters from glass to glass by 0.6 to 1.2 V, depending on the layer, so only the mean of many is a prediction. A state's shares are as the DFT code divides it among the atoms, and another division would give other shares.", "zero_of_the_shifts": "The blank only adds HfO₂ to HfO₂, which should shift nothing, yet its vacuum step lies 0.26 ± 0.05 V from that of the stack with no layer, for an unknown cause. So the zero of these shifts is unsure by about that much, and those from the blank were mostly more negative than the measured ones.", "threshold_shift_of_all_cells_V": {"mean": -0.555, "standard_error": 0.07, "cells": 128, "mean_from_the_stack_with_no_layer": -0.291}, "r2SCAN": {"vacuum_step_hafnia_less_silica_eV": 0.19, "slab_gap_eV": 3.564, "highest_filled_state_shares": {"O": 0.95, "Si": 0.0, "Hf": 0.04, "Ac": 0.0, "Y": 0.0}, "lowest_empty_state_shares": {"O": 0.6, "Si": 0.39, "Hf": 0.0, "Ac": 0.01, "Y": 0.0}, "threshold_shift_V": -0.737, "largest_force_left_eV_per_angstrom": 0.088, "dopants": {"Ac": {"effective_coordination_number": 5.96, "oxygen_bond_angstrom": 2.57, "share_of_its_oxygens_on_Si": 0.65, "share_of_its_oxygens_on_Hf": 0.52}, "Y": {"effective_coordination_number": 6.05, "oxygen_bond_angstrom": 2.292, "share_of_its_oxygens_on_Si": 0.54, "share_of_its_oxygens_on_Hf": 0.62}}, "Si_O_Si_bridges": 37, "oxygens_on_one_Si": 21, "O_O_bonds": 0}, "structure_from_the_learned_potentials": {"cell_angstrom": [10.5, 10.5, 30.0], "elements": "O O Si Si O O O O O Si O O O Si Si Si O O Si O Si O O Si O Si O Si O O O O O O O Si Si O Si O Si Si Si O O O Si Si O Si O O O O Si O O Si O O O O O O Si O O O O O Si O Hf O O O O Hf Hf Hf O O O O O Hf O Hf O Hf O O O O Hf Hf O O Hf O O O Hf Hf Hf O O O O Hf O O Hf O O Hf Hf O O O O O O O O Hf O Hf O O O O Hf O O O Hf Hf O Hf O O Hf O Ac Ac O O O Ac Y O Ac O O O O Ac Y O Ac O O O", "tags": "01011100010100111110101100111011011000000010000101000001101110110101001122121222111121212111222212121112122211222112112212211112111212212221121211111111111111111111", "positions_angstrom": [[4.548, 9.423, 6.403], [9.855, 3.534, 9.454], [1.286, 8.733, 9.012], [0.575, 2.523, 9.889], [4.261, 9.854, 12.684], [4.029, 0.045, 10.179], [8.358, 1.677, 8.573], [8.595, 7.397, 7.867], [8.01, 4.345, 7.678], [4.495, 6.362, 10.404], [7.079, 8.586, 5.914], [0.236, 1.455, 11.052], [4.397, 6.359, 8.79], [4.321, 5.8, 7.294], [1.496, 0.255, 14.526], [4.727, 9.452, 11.209], [9.687, 6.108, 15.739], [2.716, 9.748, 14.872], [4.899, 5.713, 15.151], [0.946, 1.65, 8.555], [9.397, 7.165, 9.234], [2.76, 8.645, 8.325], [6.043, 1.489, 9.832], [5.962, 1.517, 16.836], [8.089, 6.135, 5.687], [7.242, 4.876, 6.334], [6.387, 9.45, 11.12], [4.415, 1.593, 9.818], [10.35, 3.296, 15.598], [6.336, 0.711, 5.431], [4.149, 7.922, 10.92], [1.725, 3.498, 10.419], [6.229, 2.314, 7.471], [4.599, 6.853, 14.032], [2.801, 3.613, 12.955], [0.662, 1.818, 6.944], [0.393, 9.435, 6.337], [3.767, 2.085, 8.405], [6.037, 2.273, 5.873], [2.039, 2.406, 6.369], [8.977, 3.139, 8.142], [6.831, 1.205, 8.471], [0.146, 10.412, 11.533], [0.237, 0.528, 6.038], [6.647, 10.227, 7.85], [4.456, 2.57, 5.732], [3.451, 2.866, 6.988], [7.513, 9.954, 12.23], [1.895, 8.942, 5.896], [2.974, 3.826, 11.407], [9.952, 2.892, 6.86], [6.951, 3.549, 5.362], [3.434, 4.455, 7.27], [9.718, 8.455, 5.744], [8.378, 7.651, 6.279], [4.096, 2.665, 10.995], [2.191, 1.706, 14.46], [3.227, 8.516, 6.751], [9.044, 10.055, 11.561], [4.651, 2.398, 16.607], [0.852, 10.297, 13.017], [3.613, 6.975, 6.423], [7.622, 8.784, 13.361], [3.334, 5.394, 11.047], [6.135, 9.835, 6.353], [8.687, 6.877, 10.552], [0.512, 7.299, 9.189], [3.758, 4.533, 15.253], [0.296, 9.447, 7.95], [5.799, 5.492, 6.727], [10.167, 6.08, 14.16], [1.04, 9.459, 10.48], [1.542, 0.114, 23.109], [5.377, 8.868, 22.63], [9.679, 6.847, 20.226], [0.174, 0.118, 24.582], [1.651, 7.12, 21.054], [9.38, 1.863, 24.209], [1.542, 7.114, 23.108], [9.38, 8.862, 24.212], [1.958, 3.689, 16.944], [8.472, 1.776, 20.161], [1.439, 3.452, 21.048], [8.89, 0.649, 17.436], [5.422, 7.117, 24.588], [0.405, 7.133, 17.029], [8.234, 0.113, 24.637], [4.476, 5.946, 20.505], [2.654, 1.864, 22.825], [0.278, 10.25, 17.691], [6.558, 3.573, 21.009], [9.713, 9.951, 19.575], [0.175, 7.117, 24.582], [8.234, 3.614, 24.636], [4.127, 8.862, 24.213], [6.791, 7.114, 23.114], [4.145, 7.733, 19.635], [0.127, 5.37, 22.624], [2.679, 1.056, 19.522], [7.902, 1.864, 22.826], [1.055, 8.428, 18.588], [9.706, 8.722, 16.802], [1.875, 3.699, 14.892], [1.542, 3.614, 23.108], [5.543, 8.92, 20.453], [8.234, 7.113, 24.638], [5.423, 0.116, 24.586], [7.903, 5.365, 22.825], [2.86, 5.212, 19.579], [5.631, 1.93, 20.446], [7.905, 8.863, 22.826], [5.423, 3.616, 24.588], [4.126, 5.363, 24.214], [1.156, 5.401, 14.094], [5.476, 5.149, 19.105], [4.127, 1.863, 24.215], [7.906, 0.179, 19.106], [6.364, 7.083, 20.984], [0.128, 8.868, 22.625], [5.376, 5.369, 22.63], [4.247, 0.074, 20.207], [0.174, 3.615, 24.58], [2.982, 3.615, 24.636], [6.623, 9.11, 18.801], [3.968, 2.611, 19.542], [10.338, 2.069, 20.571], [6.363, 5.1, 14.739], [6.792, 0.113, 23.114], [6.687, 0.144, 20.973], [0.53, 5.505, 18.244], [8.548, 4.169, 17.525], [2.982, 0.114, 24.636], [0.949, 5.311, 20.298], [0.127, 1.869, 22.623], [2.656, 8.864, 22.822], [1.353, 0.341, 20.893], [9.378, 5.364, 24.21], [6.791, 3.614, 23.114], [5.376, 1.869, 22.63], [0.011, 3.585, 17.632], [9.902, 3.936, 19.823], [2.981, 7.114, 24.635], [0.224, 8.447, 20.47], [2.654, 5.364, 22.824], [4.699, 1.324, 13.991], [3.932, 8.603, 17.168], [7.109, 2.044, 15.767], [2.068, 7.411, 16.084], [0.308, 0.246, 15.61], [7.837, 5.247, 19.639], [8.202, 4.04, 15.43], [9.0, 5.146, 13.505], [8.312, 10.217, 15.299], [0.648, 1.809, 18.67], [5.902, 5.887, 10.905], [2.401, 0.029, 17.866], [4.828, 6.327, 16.666], [7.214, 6.528, 12.649], [3.93, 4.266, 17.684], [10.422, 7.542, 13.565], [2.424, 7.697, 13.521], [7.06, 0.753, 13.074], [5.694, 10.496, 16.206], [6.345, 1.512, 18.449]]}, "structure_after_r2SCAN": {"cell_angstrom": [10.5, 10.5, 30.0], "elements": "O O Si Si O O O O O Si O O O Si Si Si O O Si O Si O O Si O Si O Si O O O O O O O Si Si O Si O Si Si Si O O O Si Si O Si O O O O Si O O Si O O O O O O Si O O O O O Si O Hf O O O O Hf Hf Hf O O O O O Hf O Hf O Hf O O O O Hf Hf O O Hf O O O Hf Hf Hf O O O O Hf O O Hf O O Hf Hf O O O O O O O O Hf O Hf O O O O Hf O O O Hf Hf O Hf O O Hf O Ac Ac O O O Ac Y O Ac O O O O Ac Y O Ac O O O", "tags": "01011100010100111110101100111011011000000010000101000001101110110101001122121222111121212111222212121112122211222112112212211112111212212221121211111111111111111111", "positions_angstrom": [[4.548, 9.423, 6.403], [9.854, 3.519, 9.452], [1.286, 8.733, 9.012], [0.572, 2.51, 9.897], [4.44, 10.025, 12.625], [4.041, 0.026, 10.109], [8.358, 1.677, 8.573], [8.595, 7.397, 7.867], [8.01, 4.345, 7.678], [4.512, 6.355, 10.41], [7.079, 8.586, 5.914], [0.259, 1.433, 11.053], [4.397, 6.359, 8.79], [4.321, 5.8, 7.294], [1.673, -0.033, 14.401], [4.785, 9.473, 11.183], [9.771, 5.738, 15.542], [2.689, 9.267, 14.684], [5.007, 5.283, 14.968], [0.946, 1.65, 8.555], [9.407, 7.104, 9.222], [2.76, 8.645, 8.325], [6.063, 1.485, 9.827], [6.143, 1.093, 16.692], [8.089, 6.135, 5.687], [7.242, 4.876, 6.334], [6.425, 9.415, 10.939], [4.436, 1.571, 9.791], [10.48, 2.926, 15.394], [6.336, 0.711, 5.431], [4.186, 7.917, 10.94], [1.751, 3.489, 10.346], [6.229, 2.314, 7.471], [4.7, 6.51, 13.945], [2.866, 3.364, 12.823], [0.662, 1.818, 6.944], [0.393, 9.435, 6.337], [3.767, 2.085, 8.405], [6.037, 2.273, 5.873], [2.039, 2.406, 6.369], [8.977, 3.139, 8.142], [6.831, 1.205, 8.471], [0.17, 10.364, 11.476], [0.237, 0.528, 6.038], [6.647, 10.227, 7.85], [4.456, 2.57, 5.732], [3.451, 2.866, 6.988], [7.577, 9.847, 12.056], [1.895, 8.942, 5.896], [3.008, 3.796, 11.324], [9.952, 2.892, 6.86], [6.951, 3.549, 5.362], [3.434, 4.455, 7.27], [9.718, 8.455, 5.744], [8.378, 7.651, 6.279], [4.197, 2.747, 10.864], [2.458, 1.378, 14.338], [3.227, 8.516, 6.751], [9.106, 9.924, 11.344], [4.805, 1.948, 16.462], [0.817, 10.177, 12.956], [3.613, 6.975, 6.423], [7.669, 8.638, 13.135], [3.307, 5.408, 11.066], [6.135, 9.835, 6.353], [8.698, 6.668, 10.49], [0.512, 7.299, 9.189], [3.914, 4.054, 15.046], [0.296, 9.447, 7.95], [5.799, 5.492, 6.727], [10.234, 5.703, 13.956], [1.127, 9.468, 10.446], [1.757, -0.299, 22.905], [5.592, 8.455, 22.426], [9.917, 6.452, 20.071], [0.389, -0.295, 24.378], [1.902, 6.71, 20.849], [9.594, 1.451, 24.005], [1.756, 6.701, 22.904], [9.594, 8.45, 24.008], [2.08, 3.357, 16.772], [8.722, 1.371, 20.01], [1.643, 3.061, 20.854], [9.108, 0.325, 17.28], [5.637, 6.704, 24.384], [0.557, 6.738, 16.818], [8.449, -0.299, 24.434], [4.643, 5.575, 20.294], [2.869, 1.451, 22.622], [0.486, 9.866, 17.484], [6.781, 3.144, 20.824], [9.937, 9.54, 19.383], [0.39, 6.704, 24.379], [8.449, 3.202, 24.432], [4.341, 8.45, 24.009], [7.006, 6.701, 22.91], [4.389, 7.343, 19.372], [0.342, 4.957, 22.421], [2.907, 0.62, 19.304], [8.117, 1.452, 22.622], [1.246, 7.994, 18.356], [9.943, 8.388, 16.53], [1.931, 3.338, 14.744], [1.756, 3.201, 22.904], [5.784, 8.512, 20.226], [8.448, 6.7, 24.435], [5.637, -0.297, 24.383], [8.118, 4.952, 22.621], [3.031, 4.826, 19.358], [5.82, 1.528, 20.25], [8.12, 8.451, 22.622], [5.638, 3.203, 24.384], [4.341, 4.951, 24.01], [1.225, 5.042, 13.887], [5.636, 4.7, 18.951], [4.342, 1.45, 24.011], [8.139, -0.196, 18.933], [6.552, 6.666, 20.795], [0.342, 8.456, 22.422], [5.591, 4.956, 22.427], [4.474, -0.341, 19.992], [0.389, 3.203, 24.377], [3.196, 3.202, 24.432], [6.938, 8.679, 18.654], [4.157, 2.202, 19.348], [10.584, 1.645, 20.371], [6.428, 4.613, 14.472], [7.006, -0.3, 22.911], [6.898, -0.251, 20.782], [0.638, 5.12, 18.048], [8.71, 3.784, 17.327], [3.197, -0.299, 24.433], [1.138, 4.917, 20.079], [0.342, 1.456, 22.42], [2.87, 8.452, 22.618], [1.591, -0.087, 20.695], [9.593, 4.951, 24.006], [7.005, 3.202, 22.91], [5.59, 1.457, 22.426], [0.151, 3.172, 17.465], [10.116, 3.501, 19.604], [3.196, 6.701, 24.432], [0.478, 8.045, 20.25], [2.869, 4.952, 22.62], [4.987, 1.612, 13.813], [4.112, 8.201, 16.849], [7.221, 1.732, 15.601], [2.208, 6.894, 15.856], [0.517, 0.06, 15.518], [8.033, 4.836, 19.46], [8.349, 3.682, 15.243], [9.074, 4.76, 13.316], [8.506, 9.97, 15.095], [0.885, 1.399, 18.472], [5.892, 5.774, 10.856], [2.615, -0.408, 17.666], [5.012, 5.82, 16.504], [7.302, 6.31, 12.603], [4.098, 3.844, 17.52], [10.426, 7.164, 13.333], [2.438, 7.3, 13.315], [7.261, 0.682, 12.894], [5.989, 10.061, 16.134], [6.569, 1.146, 18.292]]}, "run_times": ["melt and quench of 2 cells with the learned potential PET-MAD, 64 runs (164 atoms): 2,298 to 8,428 s each on 4 vCPUs (AMD EPYC, Intel Xeon).", "r²SCAN relaxation, 128 runs (164 atoms): 363 to 3,059 s each on 16 vCPUs (AMD EPYC, Intel Xeon).", "HSE06 single point, 4 runs (164 atoms): 1,008 to 1,417 s each on 16 vCPUs (AMD EPYC, Intel Xeon)."]}